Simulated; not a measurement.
{"formula": "ThPtAs", "space_group": "P3m1", "property": "electric field gradients and quadrupole couplings", "method": {"name": "r²SCAN", "program": "dft", "known_error": "In our tests on 74 crystals, 83 quadrupole couplings of various elements lay typically 10% from the measured ones, and within 25% four times in five, though small ones can be far off."}, "notes": ["The gradients are for atoms at rest. Vzz is the tensor's principal value of largest size. A coupling is the size of eQVzz/h, for the isotope's tabulated quadrupole moment Q (Stone, IAEA, INDC(NDS)-0833, 2021).", "Spin–orbit coupling is left out, which can move the gradients at and beside Th and Pt. In our tests it moved some heavy elements' by next to nothing, and Bi's in Bi₂Se₃ by over half.", "We haven't compared a gradient at Th with measurement, so the known error doesn't cover it."], "caution": "Some of these results are doubtful; see the notes after them.", "structure": {"cell": {"a": 4.312, "c": 4.055}, "sites": [["Th", "1a", 0, 0, 0], ["Pt", "1b", "1/3", "2/3", 0.443], ["As", "1c", "2/3", "1/3", 0.5311]], "relaxed_in": "r²SCAN", "starting_structure": "a calculated one from the Open Quantum Materials Database"}, "values": {"sites": {"Th": {"Vzz_1e21_V_per_m2": 10.8, "asymmetry": 0.0, "isotope": "229Th", "quadrupole_coupling_size_MHz": 813, "highest_NQR_line_MHz": 244}, "Pt": {"Vzz_1e21_V_per_m2": null}, "As": {"Vzz_1e21_V_per_m2": -10.1, "asymmetry": 0.0, "Vzz_axis": "along c", "isotope": "75As", "quadrupole_coupling_size_MHz": 75.7, "highest_NQR_line_MHz": 37.8}}}, "ground_state": {"method": "r²SCAN", "program": "dft", "energy_above_hull_meV_per_atom": 0, "magnetic_order": "none"}, "notes_on_the_results": {"notes": ["In 10²¹ V/m², Vzz comes out as +9.96 (asymmetry 0.00) at Pt. That isn't given as a value, since it's what is left of large parts that cancel, on which our codes have disagreed.", "By Löwdin's projections, As's p orbital along the axis of Vzz holds 1.33 electrons, and the two across it 1.21 each on average. These counts move charge from anions to cations, so they compare only between sites with like neighbours, and to about 0.03 electron. In our tests an imbalance of under 0.2 electron followed the gradient poorly.", "At Th, a coarser mesh of k-points may change the gradient by up to a quarter, or by 0.04 × 10²¹ V/m² where it is small."]}, "run_times": {"this_property": ["r²SCAN single point with electric field gradients (3 atoms, 18,000 k-points): 25 s on 16 vCPUs (Intel Xeon).", "r²SCAN single point with electric field gradients (3 atoms, 7,260 k-points): 48 s on 4 vCPUs (Intel Xeon).", "r²SCAN single point (3 atoms, 3,888 k-points): 35 s on 4 vCPUs (Intel Xeon).", "Together these used 12 vCPU-minutes."]}}